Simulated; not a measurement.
{"material": "amorphous SiO₂/largely crystalline HfO₂ with an oxide layer of 75% Ba and 25% Ta", "family": "dipole layers between amorphous silica and largely crystalline hafnia", "design": {"dopant": "Ta", "codopant": "Ba", "share": 75}, "added_cations_1e14_per_cm2": {"Ba": 5.44, "Ta": 1.81}, "method": "Learned potentials made this structure. NEP89 quenched the two films, and PET-MAD relaxed them, and then, with every mass set to 25 u, melted the middle of the stack at 5000 K, held it at 3200 K for 4.5 ps, cooled it to 1400 K in 9 ps and then to 100 K, and relaxed it. r²SCAN at 500 eV (PAW, Γ point, dipole correction) then relaxed it for up to 12 steps, towards 0.12 eV/Å. Atoms tagged 0 stayed where the potentials put them, and those tagged 2 moved as one body. The undoped stacks' and crystalline oxides' values were calculated beforehand in the DFT code, with the same PAW files. A threshold shift is the vacuum step of a blank, which is the same stack with a layer of HfO₂, less this stack's.", "check_against_measurements": "This method missed its check: for six elements, differences between mean shifts were 0.32 V off, where 0.25 was allowed and predicting no change gives 0.44. That supports a large change's direction, and not its size. The other quantities are unchecked. No measured shift was compared for Ba.", "limits": "There is no silicon channel, gate metal or fixed charge, and the layer was put at the interface by hand. The potentials have no explicit long-range electrostatics. PET-MAD's energies favour large dipoles more than r²SCAN's do, so it probably exaggerates differences between layers. The slab's free faces can set its gap. The melt's height is fixed by an assumed volume for each oxide, which the added thickness mostly repeats.", "note": "This is one small glass. Its step scatters from glass to glass by 0.6 to 1.2 V, depending on the layer, so only the mean of many is a prediction. A state's shares are as the DFT code divides it among the atoms, and another division would give other shares.", "zero_of_the_shifts": "The blank only adds HfO₂ to HfO₂, which should shift nothing, yet its vacuum step lies 0.26 ± 0.05 V from that of the stack with no layer, for an unknown cause. So the zero of these shifts is unsure by about that much, and those from the blank were mostly more negative than the measured ones.", "threshold_shift_of_all_cells_V": {"mean": -1.09, "standard_error": 0.079, "cells": 127, "mean_from_the_stack_with_no_layer": -0.825}, "r2SCAN": {"vacuum_step_hafnia_less_silica_eV": 0.253, "slab_gap_eV": 3.878, "highest_filled_state_shares": {"Si": 0.0, "O": 0.95, "Hf": 0.05, "Ba": 0.0, "Ta": 0.0}, "lowest_empty_state_shares": {"Si": 0.24, "O": 0.7, "Hf": 0.0, "Ba": 0.06, "Ta": 0.0}, "threshold_shift_V": -1.671, "largest_force_left_eV_per_angstrom": 0.108, "dopants": {"Ba": {"effective_coordination_number": 5.36, "oxygen_bond_angstrom": 2.707, "share_of_its_oxygens_on_Si": 0.62, "share_of_its_oxygens_on_Hf": 0.35}, "Ta": {"effective_coordination_number": 4.47, "oxygen_bond_angstrom": 1.902, "share_of_its_oxygens_on_Si": 0.2, "share_of_its_oxygens_on_Hf": 0.6}}, "Si_O_Si_bridges": 41, "oxygens_on_one_Si": 14, "O_O_bonds": 0}, "structure_from_the_learned_potentials": {"cell_angstrom": [10.5, 10.5, 30.0], "elements": "Si O O Si Si Si Si O O Si Si O Si O O O O O O Si O O Si O O O O Si O Si O Si O O O O O O Si O O O Si O Si O Si Si O Si O Si Si O O Si O O O O O O O Si O Si O O O O O O O O O Hf Hf Hf O O O Hf O Hf O Hf O Hf Hf Hf O O O Hf O O Hf Hf O O Hf Hf O O O Hf O O Hf O O Hf O O O O O Hf Hf O O Hf O O Hf O O Hf Hf O O O O O O O O O O O Hf O O O O Ba O O Ba O O O O Ba O O Ba Ba O O Ta Ba Ta", "tags": "0001100000110101011101100110010111110111010011111000110111100100101010101212122222122221221121121121212111221112112121221122122221112112112111221111111111111111111", "positions_angstrom": [[0.76, 0.581, 6.019], [4.452, 4.374, 8.185], [8.65, 3.185, 6.908], [3.546, 3.017, 14.958], [10.249, 4.778, 10.605], [4.683, 7.5, 6.718], [5.706, 1.906, 6.112], [0.191, 9.733, 6.726], [2.17, 0.05, 5.366], [8.631, 1.666, 6.319], [5.963, 8.524, 10.109], [2.74, 5.857, 9.47], [9.533, 9.768, 7.868], [2.615, 1.699, 15.015], [4.379, 6.017, 6.106], [9.068, 4.289, 11.626], [1.183, 1.844, 6.944], [1.625, 0.331, 10.96], [3.391, 3.927, 13.546], [6.225, 2.291, 13.736], [5.341, 3.475, 5.847], [5.707, 9.936, 9.241], [8.492, 10.266, 17.782], [3.704, 10.429, 7.622], [3.813, 7.754, 8.074], [4.048, 10.029, 11.925], [10.365, 6.436, 10.601], [9.352, 4.511, 7.512], [2.787, 3.875, 6.208], [1.692, 4.999, 15.935], [4.206, 8.718, 5.728], [4.022, 3.347, 12.171], [10.223, 10.03, 9.287], [7.699, 2.758, 14.041], [6.2, 0.765, 13.047], [5.631, 3.158, 12.418], [7.197, 1.58, 5.569], [6.462, 9.076, 11.576], [3.225, 4.342, 9.322], [4.593, 7.695, 10.44], [8.646, 0.603, 7.561], [5.116, 2.517, 14.925], [1.56, 3.396, 7.156], [2.054, 3.38, 8.701], [3.285, 7.363, 9.539], [0.622, 4.432, 14.853], [0.877, 7.556, 11.203], [3.166, 0.663, 11.212], [1.597, 7.103, 12.56], [7.62, 7.162, 7.867], [9.89, 1.242, 5.326], [4.726, 0.668, 8.652], [5.459, 9.782, 12.736], [3.192, 1.948, 12.175], [8.622, 8.436, 7.864], [0.063, 10.311, 10.844], [6.978, 7.41, 9.406], [3.935, 1.268, 9.891], [8.227, 0.643, 16.512], [9.582, 4.357, 9.108], [0.354, 4.46, 6.877], [10.47, 8.87, 11.598], [4.675, 0.869, 5.392], [4.265, 4.461, 6.561], [9.583, 0.87, 11.51], [3.661, 10.243, 5.996], [1.974, 8.125, 10.109], [8.454, 5.859, 7.283], [1.103, 4.085, 11.009], [5.608, 1.663, 7.728], [3.96, 4.0, 10.719], [6.298, 7.531, 6.98], [1.217, 9.179, 16.997], [6.507, 1.556, 24.672], [4.755, 3.256, 19.064], [5.069, 1.555, 23.146], [5.985, 1.559, 19.333], [10.325, 5.05, 23.142], [6.182, 10.304, 22.859], [8.952, 5.049, 24.61], [3.656, 6.81, 22.667], [10.319, 1.554, 23.143], [10.026, 5.098, 20.986], [5.067, 8.556, 23.152], [3.654, 10.308, 22.664], [7.655, 10.303, 24.244], [8.914, 3.295, 22.659], [3.541, 6.728, 20.416], [7.657, 6.803, 24.244], [7.658, 3.3, 24.242], [2.331, 1.594, 20.846], [3.06, 4.054, 16.081], [3.696, 8.56, 24.624], [0.823, 5.071, 19.339], [9.777, 6.744, 18.852], [8.907, 6.805, 22.66], [3.508, 10.395, 20.468], [8.498, 10.172, 20.65], [1.255, 8.555, 24.671], [7.495, 8.474, 20.78], [2.405, 6.805, 24.249], [8.622, 3.256, 20.534], [6.19, 3.303, 22.851], [7.23, 10.356, 18.804], [7.219, 6.496, 18.725], [3.364, 3.327, 20.555], [0.941, 3.302, 22.851], [6.513, 5.051, 24.672], [0.856, 1.593, 19.416], [2.376, 9.403, 14.737], [4.571, 6.288, 18.778], [2.406, 3.302, 24.245], [4.855, 1.534, 21.03], [1.716, 10.047, 19.586], [0.934, 6.804, 22.858], [4.285, 8.557, 20.908], [0.932, 10.306, 22.858], [8.56, 6.811, 20.562], [2.402, 10.306, 24.248], [8.948, 8.555, 24.614], [8.554, 5.396, 16.323], [1.319, 7.76, 14.412], [3.698, 1.555, 24.62], [3.663, 3.301, 22.663], [5.981, 4.91, 19.352], [6.182, 6.806, 22.86], [1.261, 5.052, 24.671], [10.319, 8.555, 23.144], [5.074, 5.052, 23.147], [7.0, 7.699, 16.125], [7.243, 3.237, 18.87], [10.049, 8.599, 20.828], [8.904, 10.305, 22.657], [4.834, 5.042, 21.029], [7.485, 1.498, 20.767], [6.508, 8.554, 24.674], [2.308, 5.098, 20.777], [10.04, 1.56, 21.032], [1.255, 1.558, 24.673], [7.485, 5.023, 20.766], [0.523, 8.594, 18.814], [1.938, 3.322, 19.125], [3.701, 5.054, 24.616], [8.948, 1.55, 24.617], [0.02, 0.582, 14.835], [7.761, 2.34, 10.671], [4.514, 0.261, 18.8], [9.083, 8.76, 17.467], [4.46, 8.201, 16.425], [9.902, 7.679, 14.613], [0.948, 5.133, 17.344], [2.308, 6.481, 15.53], [9.698, 0.101, 18.9], [8.569, 5.618, 13.794], [1.041, 1.382, 17.362], [5.478, 8.974, 14.075], [0.611, 2.619, 12.989], [9.344, 2.975, 16.526], [9.981, 3.296, 19.07], [1.844, 7.156, 19.337], [1.471, 0.29, 15.865], [8.299, 9.704, 14.396], [8.245, 6.942, 17.229]]}, "structure_after_r2SCAN": {"cell_angstrom": [10.5, 10.5, 30.0], "elements": "Si O O Si Si Si Si O O Si Si O Si O O O O O O Si O O Si O O O O Si O Si O Si O O O O O O Si O O O Si O Si O Si Si O Si O Si Si O O Si O O O O O O O Si O Si O O O O O O O O O Hf Hf Hf O O O Hf O Hf O Hf O Hf Hf Hf O O O Hf O O Hf Hf O O Hf Hf O O O Hf O O Hf O O Hf O O O O O Hf Hf O O Hf O O Hf O O Hf Hf O O O O O O O O O O O Hf O O O O Ba O O Ba O O O O Ba O O Ba Ba O O Ta Ba Ta", "tags": "0001100000110101011101100110010111110111010011111000110111100100101010101212122222122221221121121121212111221112112121221122122221112112112111221111111111111111111", "positions_angstrom": [[0.76, 0.581, 6.019], [4.452, 4.374, 8.185], [8.65, 3.185, 6.908], [3.554, 3.038, 14.943], [10.278, 4.821, 10.589], [4.683, 7.5, 6.718], [5.706, 1.906, 6.112], [0.191, 9.733, 6.726], [2.17, 0.05, 5.366], [8.631, 1.666, 6.319], [5.959, 8.522, 10.103], [2.733, 5.865, 9.44], [9.533, 9.768, 7.868], [2.616, 1.726, 14.976], [4.379, 6.017, 6.106], [9.119, 4.346, 11.628], [1.183, 1.844, 6.944], [1.623, 0.358, 10.929], [3.415, 3.953, 13.532], [6.227, 2.284, 13.716], [5.341, 3.475, 5.847], [5.692, 9.917, 9.216], [8.391, 10.28, 17.703], [3.704, 10.429, 7.622], [3.813, 7.754, 8.074], [4.04, 10.035, 11.887], [10.394, 6.474, 10.558], [9.352, 4.511, 7.512], [2.787, 3.875, 6.208], [1.697, 5.015, 15.908], [4.206, 8.718, 5.728], [4.028, 3.357, 12.162], [10.23, 10.025, 9.276], [7.715, 2.749, 13.954], [6.171, 0.759, 13.045], [5.631, 3.143, 12.394], [7.197, 1.58, 5.569], [6.457, 9.089, 11.556], [3.216, 4.347, 9.33], [4.604, 7.668, 10.435], [8.646, 0.603, 7.561], [5.131, 2.542, 14.913], [1.56, 3.396, 7.156], [2.054, 3.38, 8.701], [3.288, 7.363, 9.541], [0.649, 4.446, 14.805], [0.891, 7.588, 11.204], [3.161, 0.682, 11.199], [1.604, 7.126, 12.557], [7.62, 7.162, 7.867], [9.89, 1.242, 5.326], [4.726, 0.668, 8.652], [5.438, 9.78, 12.721], [3.189, 1.967, 12.156], [8.622, 8.436, 7.864], [0.061, 10.34, 10.829], [6.979, 7.402, 9.402], [3.938, 1.284, 9.878], [8.15, 0.62, 16.4], [9.582, 4.357, 9.108], [0.354, 4.46, 6.877], [10.477, 8.901, 11.587], [4.675, 0.869, 5.392], [4.265, 4.461, 6.561], [9.581, 0.91, 11.468], [3.661, 10.243, 5.996], [1.992, 8.144, 10.105], [8.454, 5.859, 7.283], [1.139, 4.125, 10.962], [5.608, 1.663, 7.728], [3.973, 4.021, 10.714], [6.298, 7.531, 6.98], [1.124, 9.18, 16.902], [6.338, 1.577, 24.597], [4.633, 3.273, 18.99], [4.9, 1.576, 23.071], [5.857, 1.581, 19.258], [10.156, 5.071, 23.067], [6.012, 10.324, 22.784], [8.783, 5.07, 24.535], [3.486, 6.831, 22.592], [10.15, 1.575, 23.068], [9.878, 5.12, 20.91], [4.898, 8.577, 23.077], [3.484, 10.329, 22.589], [7.486, 10.324, 24.169], [8.745, 3.315, 22.584], [3.413, 6.747, 20.355], [7.488, 6.823, 24.17], [7.489, 3.32, 24.167], [2.2, 1.601, 20.782], [3.073, 4.075, 16.066], [3.527, 8.581, 24.549], [0.708, 5.08, 19.283], [9.674, 6.735, 18.769], [8.738, 6.825, 22.585], [3.385, 10.411, 20.398], [8.363, 10.199, 20.571], [1.086, 8.576, 24.596], [7.367, 8.493, 20.678], [2.236, 6.825, 24.174], [8.485, 3.277, 20.451], [6.021, 3.324, 22.776], [7.114, 10.382, 18.699], [7.104, 6.496, 18.604], [3.239, 3.339, 20.483], [0.772, 3.323, 22.776], [6.344, 5.071, 24.597], [0.74, 1.606, 19.365], [2.414, 9.439, 14.714], [4.457, 6.336, 18.71], [2.237, 3.323, 24.17], [4.714, 1.549, 20.944], [1.6, 10.061, 19.504], [0.765, 6.825, 22.783], [4.152, 8.576, 20.844], [0.763, 10.326, 22.783], [8.43, 6.832, 20.488], [2.233, 10.326, 24.173], [8.779, 8.575, 24.54], [8.518, 5.358, 16.269], [1.356, 7.795, 14.423], [3.528, 1.576, 24.546], [3.494, 3.322, 22.588], [5.848, 4.928, 19.273], [6.013, 6.826, 22.786], [1.092, 5.073, 24.596], [10.15, 8.576, 23.069], [4.904, 5.073, 23.072], [7.017, 7.688, 16.008], [7.128, 3.25, 18.791], [9.909, 8.625, 20.726], [8.735, 10.326, 22.582], [4.694, 5.061, 20.944], [7.338, 1.513, 20.689], [6.339, 8.574, 24.599], [2.178, 5.115, 20.704], [9.89, 1.574, 20.951], [1.086, 1.579, 24.598], [7.342, 5.055, 20.678], [0.412, 8.615, 18.753], [1.817, 3.329, 19.064], [3.532, 5.074, 24.541], [8.778, 1.57, 24.542], [0.019, 0.604, 14.746], [7.771, 2.451, 10.725], [4.394, 0.26, 18.717], [8.988, 8.765, 17.45], [4.508, 8.24, 16.5], [9.94, 7.688, 14.596], [0.916, 5.152, 17.291], [2.328, 6.49, 15.51], [9.581, 0.16, 18.811], [8.584, 5.656, 13.789], [0.993, 1.388, 17.296], [5.44, 8.949, 14.039], [0.621, 2.646, 12.974], [9.323, 2.952, 16.476], [9.866, 3.317, 19.0], [1.723, 7.188, 19.289], [1.442, 0.304, 15.815], [8.31, 9.671, 14.332], [8.209, 6.912, 17.171]]}, "run_times": ["melt and quench of 2 cells with the learned potential PET-MAD, 64 runs (163 atoms): 2,052 to 5,131 s each on 4 vCPUs (AMD EPYC, Intel Xeon).", "r²SCAN relaxation, 128 runs (163 atoms): 124 to 1,197 s each on 16 vCPUs (AMD EPYC, Intel Xeon).", "HSE06 single point, 4 runs (163 atoms): 412 to 1,347 s each on 16 vCPUs (AMD EPYC, Intel Xeon)."]}